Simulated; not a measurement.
{"formula": "BiSb3Se6", "space_group": "P2_1/m", "property": "point defect", "of": {"defect": "Sb vacancy", "site": ["Sb", "2e", 0.5865, 0.25, 0.6448]}, "method": {"name": "HSE06 supercell at one k-point, with the atoms held where r²SCAN+rVV10 left them after a search in PBEsol, and corrected for its size", "program": "VASP 6.6.1, with our DFT code for the band gap and the permittivities, and pydefect 0.10.1 for the correction"}, "notes": ["Charges from +3 to −3 were calculated, in a supercell of 60 atoms whose images lie 11.9 Å apart. There, at one mean-value k-point, away from Γ, VASP relaxed 47 defect structures with PBEsol, and then, with r²SCAN+rVV10, the best at each charge that the defect held. A relaxation stops, often at its first step in the second functional, once it is predicted to gain under 4 meV more in the first or 8 meV in the second, and that gain is counted. One that runs out of steps may have up to 50 meV left. The size correction (after Kumagai and Oba) uses a static permittivity of 31 to 135 by axis. Of three sites it is on the one that is lowest at a charge of −3, by 0.08 and 0.15 eV in PBEsol. Its other charges were started only there, and on another site its levels may differ.", "At a charge of −1 or above, the vacancy's holes can bond the anions around it in many ways. So further starting structures brought those anions together, or moved one towards the empty site. The most promising new structures, if any, were also relaxed in r²SCAN+rVV10, and count where it finds them clearly lower. A still lower one isn't ruled out.", "Only the nearest neighbours are listed, so longer bonds may be left out.", "The remaining notes are on the crystal's structure and ground state.", "The ground state's band edges weren't searched for again with spin–orbit coupling, so its gap with that may be too wide. The ground state's two gaps alone don't show whether spin–orbit coupling has inverted the bands.", "Without spin–orbit coupling, the gap in r²SCAN+rVV10 of a compound of Pb, Bi or Po can be far wider than the real one, as it is in PbTe and Bi₂Te₃.", "With spin–orbit coupling a gap in r²SCAN+rVV10 is usually too narrow, unless the bands are inverted, so it needn't be nearer the real one than the gap without."], "values": {"host_band_gap_eV": 0.83, "stable_charges": [1, -3], "transition_levels": [{"charges": "+1/-3", "above_valence_band_eV": 0.29, "below_conduction_band_eV": 0.53}]}, "structure": {"cell": {"a": 11.912, "b": 4.034, "c": 12.282, "beta": 105.68}, "sites": [["Bi", "2e", 0.1757, 0.25, 0.4963], ["Sb", "2e", 0.3521, 0.25, 0.9323], ["Sb", "2e", 0.5865, 0.25, 0.6448], ["Sb", "2e", 0.9426, 0.25, 0.1678], ["Se", "2e", 0.1313, 0.25, 0.9836], ["Se", "2e", 0.2521, 0.25, 0.2946], ["Se", "2e", 0.5859, 0.25, 0.9066], ["Se", "2e", 0.6128, 0.25, 0.4397], ["Se", "2e", 0.7589, 0.25, 0.2428], ["Se", "2e", 0.975, 0.25, 0.6204]], "relaxed_in": "r²SCAN+rVV10", "starting_structure": "a calculated one from the Alexandria database"}, "ground_state": {"method": "r²SCAN+rVV10", "program": "our DFT code", "energy_above_hull_meV_per_atom": 23, "magnetic_order": "none"}, "notes_on_the_results": {"notes": ["VASP then ran HSE06 on five of the defect's structures and on the perfect cell, with the atoms held. Those are the states that were stable in r²SCAN or might become so, and the hybrid hasn't tested any other charge. The valence-band top is the perfect cell's highest level, moved by r²SCAN's step from its k-point to the true top, and the gap of 0.8 eV is HSE06's by our DFT code. These values leave out spin–orbit coupling, which narrows the ground state's gap by 0.24 eV.", "As the Fermi level rises through the gap, the defect's charge goes from +1 to −3. (+1/−3) lies 0.29 eV above the valence-band top and 0.53 eV below the conduction-band bottom. It takes more than one electron at once (negative U), and there the charge 0 lies 0.43 eV higher by a hydrogen-like estimate, −1 lies 0.14 eV higher and −2 lies 0.28 eV higher by a hydrogen-like estimate.", "Counting from the valence-band top, the study from r²SCAN+rVV10's energies, in the same gap, has (+1/−3) at 0.17 eV.", "At a charge of −3, its 5 nearest Se (at first 2.62 to 3.07 Å away) move by under 0.05 Å on average. At a charge of +1, one Se atom nearby moves 2.5 Å, into the empty site, and then has 2 Se at 2.37 Å."], "on_the_method": {"known_error": "This sort of defect wasn't checked systematically, but donors' levels deeper than 0.1 eV were 0.3 eV from measured ones on average, and anion vacancies' 0.5 eV."}}, "run_times": {"this_property": ["Our DFT code, r²SCAN single point, 2 runs (20 atoms): 9 s (18 k-points) and 41 s (72 k-points) on 4 vCPUs.", "Our DFT code, r²SCAN single point with band energies, 2 runs (20 atoms, 48 k-points): 61 s (bands at 26 k-points) and 90 s (bands at 101 k-points) on 4 vCPUs (Intel Xeon 6975P-C).", "Our DFT code, r²SCAN single point with band energies (20 atoms, 48 k-points, bands at 53 k-points): 3 s on one H100 GPU.", "Our DFT code, HSE06 single point with band energies (20 atoms, 36 k-points, bands at 7 k-points): 2.4 h on 32 vCPUs (Intel Xeon).", "Our DFT code, r²SCAN single point with band energies (20 atoms, 36 k-points, bands at 4 k-points): 65 s on 4 vCPUs (Intel Xeon).", "Our DFT code, r²SCAN DFPT Γ-point phonons, permittivity and Born charges with their ground state (20 atoms, 48 k-points, 144-point k-mesh for the density and further k-points of its own for the field's response): 6.9 min on 16 vCPUs (AMD EPYC).", "Our DFT code, r²SCAN DFPT Γ-point phonons with their ground state (20 atoms, 180 k-points): 5.4 min on 16 vCPUs (AMD EPYC).", "pydefect, finite-size charge corrections, 56 runs: 2 to 6 s each on 4 vCPUs, summing to 3.1 min.", "Its runs, timed or not, include those on the perfect crystal, and the semilocal search for the defect's structures."]}}